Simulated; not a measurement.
{"formula": "CmBr2", "space_group": "P6_3/mmc", "property": "magnetocrystalline anisotropy and orbital moments", "method": {"name": "r²SCAN with spin–orbit coupling, in the projected form, self-consistently", "program": "dft", "known_error": "On insulators with first-row d³ or high-spin d⁵ ions in our tests, it missed the measured anisotropy by up to 0.35 meV per magnetic atom. On eight of those in the DFT code, second variation missed by up to 0.13 meV, which was half of that crystal's measured value, and gave the wrong sign for one with a tiny anisotropy. r²SCAN has no unique form for spins that can tilt. On 60 random magnets with small cells, in the DFT code but with older PAW data and coarser k-meshes, the spin–orbit part in its multicollinear form, which we trust less, differed from the projected form's by a median of 21%, and had the other sign for 6."}, "notes": ["These values belong to the calculated collinear order, which may well not be the real one, and another order would have others.", "The anisotropy is for 0 K, and includes the dipolar energy.", "The remaining notes are on the crystal's structure and ground state.", "Nearly all the compounds of Cm from which the hull is built are copies of like elements' compounds, so a missing competing phase is likelier than usual.", "r²SCAN+rVV10 can choose the wrong magnetic order, or give one to a crystal that really has none."], "caution": "Some of these results are doubtful; see the notes after them.", "values": {"anisotropy_constant_MJ_per_m3": -0.45, "anisotropy_energy_meV_per_magnetic_atom": -0.26, "easy_plane_at_right_angles_to": "c", "direction_is_clear_of_the_known_error": false}, "structure": {"cell": {"a": 3.877, "c": 13.989}, "sites": [["Cm", "2b", 0, 0, 0.25], ["Br", "4f", "1/3", "2/3", 0.1119]], "relaxed_in": "r²SCAN+rVV10", "starting_structure": "a guess, made by putting other elements into another crystal's structure, with its cell estimated from like compounds, by learned potentials and a fit to DFT's volumes"}, "ground_state": {"method": "r²SCAN+rVV10", "program": "dft", "energy_above_hull_meV_per_atom": 0, "magnetic_order": "antiferromagnetic", "kind_of_order_is_decided_in_this_method": false}, "notes_on_the_results": {"notes": ["In the calculated order, spins are parallel out to 6.72 Å, and opposed in all of the Cm–Cm pairs at 6.99 Å and in none at 7.75 Å. The real crystal's pattern can be another.", "The anisotropy is from self-consistent runs with spin–orbit coupling, which is too strong in a 5f shell for second variation. In r²SCAN, without the coupling, the spin moments within atomic spheres are Cm ±7.12 μB. Without spin–orbit coupling, and on a rough k-mesh, the gap is about 0.7 eV. With the coupling, the narrowest in the self-consistent runs is 0.56 eV.", "The spins come out lying in the plane at right angles to c. Along c they cost 0.257 meV per magnetic atom more, so K = −0.45 MJ/m³. K is less than semilocal functionals can miss by for half-filled f shells, so which direction is easier isn't settled.", "The half-filled 5f shell's orbital moment isn't found here, so no magnetisation, anisotropy field or hardness is given. None of our tests had such a shell.", "The dipolar part is summed over the spin density of the run without spin–orbit coupling. It leaves out each atom's field on itself, taking an atom to be all the points that lie nearest to it. With touching spheres as the atoms, it would be −0.52 meV per magnetic atom, in place of −0.49.", "In its projected form, r²SCAN sees the spin density only along the direction that is being tested, so a tilt of the spins away from that direction has no exchange field.", "The finest k-mesh has 363 points, with a smearing of 0.05 eV. The directions are compared by their free energies at that smearing. The PAW data and the cutoff, of 528 eV, are the defaults of the DFT code.", "The remaining notes are on the crystal's structure and ground state.", "The magnetic order is undecided, since the lowest states are too close to rank with confidence.", "The gap depends on the order: in r²SCAN+rVV10 and on the same k-points, another state, with a net moment of 8.0 μB per formula unit, has a gap that is 0.24 eV narrower.", "In r²SCAN+rVV10, a gap as narrow as this crystal's is often half the real one, or less."]}, "run_times": {"this_property": ["r²SCAN single point (6 atoms, 98 k-points, spin-polarised): 13 s on 8 vCPUs (Intel Xeon).", "NumPy and SciPy, dipolar sum over the spin density: 5 s on 8 vCPUs (Intel Xeon).", "r²SCAN single point with force-theorem magnetic anisotropy, continued from the converged state (6 atoms, 98 k-points, spin-polarised): 47 s on 8 vCPUs (Intel Xeon).", "r²SCAN+SOC single point, 4 runs (6 atoms, non-collinear): from 27 s (98 k-points) to 1.7 min (363 k-points) on 8 vCPUs (Intel Xeon), summing to 3.5 min.", "Together these used 36 vCPU-minutes."]}}